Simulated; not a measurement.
{"formula": "CdSeO4·H2O", "space_group": "P2_1/c", "property": "Seebeck coefficient against doping and temperature", "of": {"carriers": "electrons"}, "method": {"name": "Boltzmann equation at a constant relaxation time, on HSE06's bands with spin–orbit coupling, as our own script fitted them to its levels and r²SCAN's", "program": "The DFT code and BoltzTraP2 26.3.1", "known_error": "In our only tests with gaps over 1 eV in r²SCAN, on three oxides and TiCoSb, whose gaps reach 2.2 eV, it fell short of all 14 measured coefficients, typically by a third."}, "notes": ["BoltzTraP2 interpolated the bands from 120 k-points that symmetry leaves distinct, and misses further points near the edges by about 1 meV.", "Each mass is that of one parabolic band with as many electrons and the same conductivity or Seebeck coefficient.", "The values without an axis are for grains of all orientations side by side. In so low a symmetry the axes are the conductivity's principal ones, which are found anew at each doping and temperature.", "While one sign of carrier conducts, the coefficient depends on how the relaxation time changes with energy, and not on its length. The second set of values has scattering in proportion to the density of states, which in doped crystals missed measurements by more, nearly always falling short, and sometimes had the wrong sign.", "The highest power factor is sought among the dopings of 10¹⁷ to 10²¹ per cm³ that give the coefficient the carriers' own sign, and leave the Fermi level within 0.5 eV of the gap.", "Doping only moves the Fermi level in the static crystal's bands, which is crude at 10²¹ per cm³. Phonon drag and polarons are left out, and whether the crystal can be so doped or so heated isn't calculated.", "The remaining notes are on the crystal's structure and ground state.", "The gap in r²SCAN is typically 20 to 30% too narrow, by our tests."], "caution": "Some of these results are doubtful; see the notes after them.", "values": {"net_doping_per_cm3": [1e+18, 1e+19, 1e+20, 1e+21], "seebeck_coefficient_microvolt_per_K": {"300 K": [-386, -197, -60, null], "600 K": [-476, -281, -112, null], "900 K": [-529, -333, -152, null]}, "seebeck_coefficient_with_scattering_by_density_of_states_microvolt_per_K": {"300 K": [-337, -155, -38, null], "600 K": [-427, -234, -77, null], "900 K": [-479, -284, -110, null]}, "seebeck_coefficient_by_axis_microvolt_per_K": {"best conducting": {"300 K": [-386, -197, -60, null], "600 K": [-476, -281, -112, null], "900 K": [-530, -333, -152, null]}, "second": {"300 K": [-386, -196, -60, null], "600 K": [-476, -281, -111, null], "900 K": [-529, -333, -152, null]}, "third": {"300 K": [-386, -196, -60, null], "600 K": [-476, -281, -111, null], "900 K": [-529, -333, -152, null]}}, "conductivity_over_relaxation_time_1e18_per_ohm_m_s": {"300 K": [0.064, 0.64, 6.1, null], "600 K": [0.062, 0.62, 6.0, null], "900 K": [0.061, 0.61, 5.9, null]}, "conductivity_over_relaxation_time_by_axis_1e18_per_ohm_m_s": {"best conducting": {"300 K": [0.068, 0.68, 6.5, null], "600 K": [0.066, 0.66, 6.4, null], "900 K": [0.065, 0.64, 6.3, null]}, "second": {"300 K": [0.066, 0.66, 6.3, null], "600 K": [0.065, 0.64, 6.2, null], "900 K": [0.063, 0.63, 6.1, null]}, "third": {"300 K": [0.058, 0.58, 5.5, null], "600 K": [0.057, 0.56, 5.4, null], "900 K": [0.055, 0.55, 5.3, null]}}, "fermi_level_above_the_conduction_band_bottom_eV": {"300 K": [-0.05, 0.02, 0.17, null], "600 K": [-0.16, -0.03, 0.16, null], "900 K": [-0.28, -0.1, 0.14, null]}, "conductivity_mass_in_electron_masses": {"300 K": [0.44, 0.44, 0.46, null], "600 K": [0.45, 0.45, 0.47, null], "900 K": [0.46, 0.47, 0.48, null]}, "seebeck_mass_in_electron_masses": {"300 K": [0.43, 0.43, 0.44, null], "600 K": [0.44, 0.44, 0.44, null], "900 K": [0.44, 0.44, 0.45, null]}, "highest_power_factor_over_relaxation_time_1e10_W_per_m_K2_s": {"300 K": 2.7, "600 K": 7.6, "900 K": 14}, "doping_at_that_power_factor_per_cm3": {"300 K": 3e+19, "600 K": 7e+19, "900 K": 1e+20}, "seebeck_coefficient_at_that_power_factor_microvolt_per_K": {"300 K": -131, "600 K": -133, "900 K": -134}, "gap_of_these_bands_eV": 4.66}, "structure": {"cell": {"a": 7.69, "b": 7.693, "c": 8.229, "beta": 120.88}, "sites": [["Cd", "4e", 0.208, 0.237, 0.2586], ["H", "4e", 0.1998, -0.0119, 0.5156], ["H", "4e", 0.4159, 0.0703, 0.6157], ["Se", "4e", 0.2627, 0.6161, 0.5174], ["O", "4e", 0.1092, 0.7246, 1.0012], ["O", "4e", 0.1174, 0.0105, 0.8358], ["O", "4e", 0.2704, 0.101, 0.5406], ["O", "4e", 0.343, 0.5065, 0.7169], ["O", "4e", 0.4576, 0.6958, 0.5142]], "relaxed_in": "r²SCAN", "starting_structure": "a measured one from the Crystallography Open Database"}, "ground_state": {"method": "r²SCAN", "program": "dft", "energy_above_hull_meV_per_atom": 0, "magnetic_order": "none"}, "notes_on_the_results": {"notes": ["The bands are r²SCAN's, corrected by a fit to HSE06's own levels at 36 k-points. Near the edges the fit misses a point that is left out of it by about 2 meV, on average.", "The bands have a gap of 4.66 eV, against a gap of 3.43 eV in r²SCAN with spin–orbit coupling.", "Within 0.3 eV of their bottom, the conduction bands have minima at Γ (one valley).", "A null Seebeck coefficient at one doping is where the Fermi level would lie over 0.5 eV beyond the gap, which wasn't calculated."]}, "run_times": {"this_property": ["r²SCAN+SOC single point with band energies, 5 runs (36 atoms, 3×3×3 k-mesh): from 18 s (bands at 6 k-points) to 33 s (bands at 41 k-points) on 16 vCPUs, summing to 2.3 min.", "Gaussian-process model of a hybrid's correction to the bands, 3 runs: 1 to 2 s each on 4 vCPUs (AMD EPYC), summing to 5 s.", "HSE06+SOC single point with band energies, 5 runs (36 atoms, 12 k-points, bands at 6 k-points, light settings): 65 to 73 s each on 32 vCPUs (AMD EPYC), summing to 5.8 min.", "BoltzTraP2, band interpolation and Boltzmann transport (36 atoms, 19 bands, 120 irreducible k-points): 4 s on 4 vCPUs (AMD EPYC).", "BoltzTraP2, band interpolation and search for valleys (36 atoms, 19 bands, 120 irreducible k-points): 2 s on 4 vCPUs (AMD EPYC).", "Together these used 3.7 vCPU-hours."]}}